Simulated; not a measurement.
{"formula": "C6H20N2O9Pt", "space_group": "P-1", "property": "orbital make-up of the electronic states", "method": {"name": "r²SCAN+rVV10, with Löwdin's projections of the states", "program": "our DFT code", "known_error": "In our tests on 61 crystals, our DFT code and VASP agreed within 0.05 eV on a centre and 1 point on a share nine times in ten, but another choice of orbitals often changes a share by 10 to 60% of itself, and typically moves a centre by 0.1 eV, or by 0.3 for an early metal's d and 0.7 for a metal's p."}, "notes": ["Our DFT code projects the states on free atoms' orbitals, made orthogonal by Löwdin's method, and our own script averages over energy, so counts and shares are approximate.", "A shell's centre is the mean energy of the middle 80% of its filled states, over all its element's atoms, and its marks are the means around their 10% and 90% points. Its count includes its share of the bonds, so a formally empty shell has one too.", "What a shell has below the lowest energy that is counted, as in the 2s bands of N, O and F, is left out, so its count can be short.", "Energies are from the valence-band top, and states are counted down to −12 eV. A shell may have gaps between its marks, so its centre is a mean and needn't be a level. Weight in a distant band can pull a mark far out, and the centre too.", "The shares of the highest filled and the lowest empty state are means over any states that are degenerate with them. Those within 0.3 eV can differ, since a flatter band nearby can outweigh that state.", "The rest of the states lies in shells that aren't named, such as most elements' outer s, or in no orbital, as between the atoms. Most metals' empty p shells aren't projected on, so their neighbours' counts and shares take in part of that weight.", "These states are calculated without spin–orbit coupling, which would split Pt 5d.", "The remaining notes are on the crystal's structure and ground state.", "In a crystal of molecules, the gap in r²SCAN+rVV10 was typically 35 to 45% narrower than by G₀W₀ in our tests."], "caution": "The crystal's structure or ground state is in some doubt; see the notes after the results.", "values": {"filled_shells": {"N 2p": {"electrons_per_atom": 4.2, "centre_eV": -6.64, "lower_mark_eV": -8.1, "upper_mark_eV": -3.4}, "H 1s": {"electrons_per_atom": 0.5, "centre_eV": -6.51, "lower_mark_eV": -9.0, "upper_mark_eV": -2.6}, "Pt 5d": {"electrons_per_atom": 7.8, "centre_eV": -3.59, "lower_mark_eV": -7.7, "upper_mark_eV": -0.6}, "C 2p": {"electrons_per_atom": 2.5, "centre_eV": -5.03, "lower_mark_eV": -9.1, "upper_mark_eV": -2.1}, "O 2p": {"electrons_per_atom": 4.9, "centre_eV": -4.0, "lower_mark_eV": -8.2, "upper_mark_eV": -1.2}}, "shares_within_0.3_eV_of_the_valence_band_top_percent": {"O 2p": 67, "Pt 5d": 28, "H 1s": 1, "N 2p": 1, "C 2p": 1, "the rest": 2}, "shares_within_0.3_eV_of_the_conduction_band_bottom_percent": {"Pt 5d": 46, "N 2p": 21, "O 2p": 18, "C 2p": 2, "H 1s": 1, "the rest": 12}, "shares_of_the_highest_filled_state_percent": {"O 2p": 69, "Pt 5d": 26, "N 2p": 1, "H 1s": 1, "C 2p": 1, "the rest": 2}, "shares_of_the_lowest_empty_state_percent": {"Pt 5d": 46, "N 2p": 19, "O 2p": 19, "C 2p": 2, "H 1s": 1, "the rest": 13}}, "structure": {"cell": {"a": 5.937, "b": 9.578, "c": 11.175, "alpha": 99.39, "beta": 98.42, "gamma": 87.33}, "sites": [["N", "2i", 0.1085, 0.1636, 0.4574], ["N", "2i", 0.2679, 0.6456, 0.5949], ["H", "2i", 0.0351, 0.3832, 0.9172], ["H", "2i", 0.0441, 0.0946, 0.3819], ["H", "2i", 0.1389, 0.3905, 0.6834], ["H", "2i", 0.1957, 0.2401, 0.4296], ["H", "2i", 0.1303, 0.6598, 0.9013], ["H", "2i", 0.1567, 0.4475, 0.3281], ["H", "2i", 0.1231, 0.0772, 0.1261], ["H", "2i", 0.2079, 0.5114, 0.1239], ["H", "2i", 0.1525, 0.1508, 0.0193], ["H", "2i", 0.1736, 0.5552, 0.5857], ["H", "2i", 0.2167, 0.1003, 0.509], ["H", "2i", 0.2279, 0.3082, 0.2395], ["H", "2i", 0.2548, 0.9645, 0.8216], ["H", "2i", 0.2526, 0.7074, 0.6774], ["H", "2i", 0.2841, 0.8751, 0.0283], ["H", "2i", 0.3784, 0.5627, 0.9475], ["H", "2i", 0.3552, 0.9206, 0.6303], ["H", "2i", 0.4393, 0.6204, 0.6], ["H", "2i", 0.4576, 0.2186, 0.9302], ["H", "2i", 0.4917, 0.8807, 0.8395], ["Pt", "2i", 0.1592, 0.7567, 0.458], ["C", "2i", 0.0861, 0.8492, 0.2159], ["C", "2i", 0.1501, 0.6096, 0.0904], ["C", "2i", 0.2545, 0.6421, 0.9797], ["C", "2i", 0.2671, 0.745, 0.1738], ["C", "2i", 0.3577, 0.778, 0.0574], ["C", "2i", 0.4575, 0.6951, 0.2655], ["O", "2i", -0.005, 0.5807, 0.3714], ["O", "2i", 0.0244, 0.0822, 0.8611], ["O", "2i", 0.036, 0.87, 0.3248], ["O", "2i", 0.2079, 0.1532, 0.1062], ["O", "2i", 0.2581, 0.361, 0.3218], ["O", "2i", 0.3457, 0.8845, 0.7869], ["O", "2i", 0.3337, 0.9257, 0.543], ["O", "2i", 0.3646, 0.3472, 0.7754], ["O", "2i", 0.4352, 0.6859, 0.3772]], "relaxed_in": "r²SCAN+rVV10", "starting_structure": "a measured one from the Crystallography Open Database"}, "ground_state": {"method": "r²SCAN+rVV10", "program": "our DFT code", "energy_above_hull_meV_per_atom": 150, "magnetic_order": "none"}, "notes_on_the_results": {"notes": ["The remaining notes are on the crystal's structure and ground state.", "The crystal's relaxation moved far from the starting structure."]}, "run_times": {"this_property": ["Our DFT code, r²SCAN+rVV10 single point with density of states (76 atoms, 45 k-points, 300-point k-mesh for the density of states): 4.0 min on 16 vCPUs (Intel Xeon)."]}}